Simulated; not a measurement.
{"formula": "Ag2SnTe3", "space_group": "Imm2", "property": "plasma frequency and Fermi velocity", "method": {"name": "r²SCAN+rVV10", "program": "The DFT code and BoltzTraP2 26.3.1", "known_error": "In our tests on 28 metals, its plasma frequencies missed the measured ones by 13% in the median and were mostly too high, most of all in the magnets Fe and FeSn, at 1.7 and 2.6 times the measured."}, "notes": ["BoltzTraP2 interpolated the bands from 454 irreducible k-points. The sums over the Fermi surface are at 300 K, without spin–orbit coupling. The plasma frequency is Drude's, unscreened. All electrons are taken to have one mean free path λ, which isn't calculated. Correlations that make electrons heavier are left out.", "The remaining notes are on the crystal's structure and ground state.", "r²SCAN+rVV10 puts Cu's and Ag's filled d levels too high, so such a compound's gap is typically 0.6 to 1.1 eV too narrow, and can close."], "caution": "Some of these results are doubtful; see the notes after them.", "structure": {"cell": {"a": 4.559, "b": 13.509, "c": 6.414}, "sites": [["Ag", "4d", 0, 0.3336, 0], ["Sn", "2a", 0, 0, 0.0315], ["Te", "2b", 0, 0.5, 0.2583], ["Te", "4d", 0, 0.1709, 0.2625]], "relaxed_in": "r²SCAN+rVV10", "starting_structure": "a calculated one, made by putting other elements into a structure from the Materials Project or the Crystallography Open Database and relaxing it with the learned potential PET-OMat"}, "values": {"plasma_frequency_eV": 0.86, "rms_fermi_velocity_1e5_m_per_s": 3.2, "resistivity_times_mean_free_path_1e-16_ohm_m2": 232, "lowest_plasma_frequency_eV": 0.61, "highest_plasma_frequency_eV": 1.18, "resistivity_times_mean_free_path_along_best_axis_1e-16_ohm_m2": 129, "resistivity_times_mean_free_path_along_worst_axis_1e-16_ohm_m2": 499}, "ground_state": {"method": "r²SCAN+rVV10", "program": "dft", "energy_above_hull_meV_per_atom": 41, "magnetic_order": "none"}, "notes_on_the_results": {"notes": ["The plasma frequency is 1.18 eV along a, 0.66 along c and 0.61 along b, with a root mean square of 0.86.", "The resistivity times λ is 129 × 10⁻¹⁶ Ω m² along a, 319 along c and 499 along b, with a harmonic mean of 232.", "In this method it has few carriers, whose number rests on a slight overlap of the bands, so these figures are only rough."]}, "run_times": {"this_property": ["r²SCAN+rVV10 single point with band energies (6 atoms, 240 k-points, bands at 77 k-points): 22 s on 4 vCPUs (AMD EPYC).", "r²SCAN+rVV10 single point with band energies, 4 runs (6 atoms, 240 k-points): from 15 s (bands at 188 k-points) to 20 s (bands at 454 k-points) on 16 vCPUs (AMD EPYC), summing to 66 s.", "BoltzTraP2, band interpolation and Boltzmann transport, 3 runs (6 atoms, 4 bands): from 3 s (77 irreducible k-points) to 3 s (454 irreducible k-points) on 4 vCPUs (AMD EPYC), summing to 9 s.", "Together these used 20 vCPU-minutes."]}}